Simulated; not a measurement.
{"subject": "Segregation of Cu as an interstitial to the Σ3 (111)[1-10] symmetric tilt boundary of TiN (rock salt)", "series": ["Guests as interstitials at the Σ3 (111)[1-10] symmetric tilt boundary of TiN (rock salt), in which the guest changes", "Cu as an interstitial at the grain boundaries of TiN (rock salt), in which the boundary changes"], "method": "Plane-wave PAW r²SCAN, at a cutoff of 510 eV, with no spin–orbit coupling, zero-point energy or entropy. The periodic cell has 180 sites and one guest for every 0.70 nm² of the boundary, 9.0 Å from its images. Its size is fixed, and its second boundary, whose atoms are held, is 12.3 Å away. The learned potential PET-MAD proposed forms at the boundary from 47 starts. r²SCAN relaxed 5 of those forms, mostly the likeliest to be lowest. The perfect crystal, in a cell of 128 sites, was searched likewise. One of the forms at the boundary came instead from our search for this guest's hops. Throughout, the perfect crystal included, the guest is an added atom. It may prefer another sort of site, which isn't compared here. A guest beside a vacancy wasn't tried, and a large one may lie lower there. Relaxations ran to 0.015 eV/Å, looser than the program's default, on 6 k-points with a Gaussian smearing of 0.25 eV. Each energy is a single point on 34 k-points, at a smearing of 0.15 eV, with a search for lower electronic states, extrapolated to no smearing. In those the program solves a few k-points and interpolates to the rest, which isn't its default, and the search's trials take a coarser mesh. The other cells' meshes are about as dense. The other methods are such single points on r²SCAN's lowest structures, scaled to their own volume of TiN: PBEsol (480 eV, lengths × 0.9931) and RPBE (480 eV, lengths × 1.01). Neighbours are an element's atoms up to 1.25 times as far as its nearest. A segregation energy is a form's energy less that of the guest's lowest form in the perfect crystal, so a negative one means that the boundary binds it. The perfect crystal's lowest form was also relaxed in r²SCAN in a cell of 432 sites. That changes its lowest energy by -0.12 eV in r²SCAN, and the segregation energies count from there. PBEsol and RPBE take r²SCAN's change. Whether the guest would dissolve or precipitate isn't tested.", "known_errors": "In our tests on 6 cases in conducting compounds, twice the area moved the lowest segregation energy by 0.03 eV on average (3% of the mean size, and at most 0.05 eV), and the change in the work of separation by 0.02 eV on average (2% of the mean size, and at most 0.03 eV). Harder searches on other potentials found a form over 0.05 eV lower, in the bulk or at the boundary, in 1 of 20 random cases, and on the faces in 1 of 20. The wider cells were of NiAl, RuAl and TiN, the searches were in those, ZrN and TaN, and neither had a silicide or an antisite. An added guest in a conducting compound has many forms. ", "lab_check": "Too few measurements could be compared to pass or fail our segregation energies in conducting compounds. Against the only one, a loosely measured free energy in NiAl, r²SCAN bound the guest too strongly, by 438% of the measured size.", "clean_boundary": {"method": "r²SCAN", "crystal": "rock salt", "sigma": 3, "disorientation_deg": 60.0, "energy_J_m2": 0.437, "excess_volume_A": 0.09, "roomiest_hole_radius_A": 1.84, "roomiest_hole_radius_in_the_bulk_A": 1.83, "repeat_in_coincidence_cells": 1, "found_by": "A search of 1,149 trials on interatomic potentials, ranked by the learned PET-MAD, varied the grains' slide, the boundary's number of atoms and its repeat, at the crystal's composition. r²SCAN relaxed the lowest candidates, and this is the lowest of those that ended soundly, or the simplest that ties with it."}, "in_the_perfect_crystal": [{"form": "interstitial", "r²SCAN": {"nearest_site_of_the_clean_cell_A": 1.83, "guest_to_neighbours_A": {"N": [1.92, 1.92, 1.92, 1.92], "Ti": [2.19, 2.2, 2.2, 2.2]}, "guest_Voronoi_volume_A3": 7.3, "largest_move_of_the_host_A": 0.36, "guest_Bader_charge_e": 0.48}}], "at_the_boundary": [{"form": "interstitial, 4.2 Å from the plane", "such_places_per_nm2": 25.79, "r²SCAN": {"nearest_site_of_the_clean_cell_A": 1.74, "guest_to_neighbours_A": {"N": [1.91, 1.91, 1.91, 1.96], "Ti": [2.2, 2.21, 2.22, 2.22]}, "guest_Voronoi_volume_A3": 7.5, "largest_move_of_the_host_A": 0.46, "guest_Bader_charge_e": 0.48, "segregation_energy_eV": -0.16}}, {"form": "interstitial, 1.9 Å from the plane", "such_places_per_nm2": 25.79, "r²SCAN": {"nearest_site_of_the_clean_cell_A": 1.82, "guest_to_neighbours_A": {"N": [1.93, 1.93, 1.93, 1.93], "Ti": [2.19, 2.19, 2.19, 2.22]}, "guest_Voronoi_volume_A3": 7.4, "largest_move_of_the_host_A": 0.37, "guest_Bader_charge_e": 0.47, "segregation_energy_eV": -0.07}}, {"form": "interstitial, 3.1 Å from the plane", "such_places_per_nm2": 25.79, "r²SCAN": {"nearest_site_of_the_clean_cell_A": 1.81, "guest_to_neighbours_A": {"N": [1.91, 1.91, 1.91, 1.93], "Ti": [2.18, 2.21, 2.21, 2.21]}, "guest_Voronoi_volume_A3": 7.4, "largest_move_of_the_host_A": 0.38, "guest_Bader_charge_e": 0.47, "segregation_energy_eV": -0.03}}, {"form": "interstitial, 0.7 Å from the plane", "such_places_per_nm2": 25.79, "r²SCAN": {"nearest_site_of_the_clean_cell_A": 1.76, "guest_to_neighbours_A": {"N": [1.91, 1.91, 1.91], "Ti": [2.17, 2.17, 2.17, 2.19]}, "guest_Voronoi_volume_A3": 8.0, "largest_move_of_the_host_A": 0.43, "guest_Bader_charge_e": 0.29, "segregation_energy_eV": 0.12}}, {"form": "interstitial, 0.2 Å from the plane", "such_places_per_nm2": 12.89, "r²SCAN": {"nearest_site_of_the_clean_cell_A": 1.04, "guest_to_neighbours_A": {"N": [1.71, 1.78], "Ti": [2.18, 2.18, 2.18]}, "guest_Voronoi_volume_A3": 9.9, "largest_move_of_the_host_A": 0.66, "guest_Bader_charge_e": -0.03, "segregation_energy_eV": 0.94}}], "lowest_form": {"segregation_energy_eV": {"r²SCAN": -0.16, "PBEsol": -0.11, "RPBE": -0.12}, "agreement": "The methods agree on the sign. In r²SCAN, PBEsol and RPBE the boundary binds the guest. They span 0.05 eV, or 31% of the largest."}, "cohesion": {"method": "The cell is parted at a weak cut, though not the weakest, by 13 Å of vacuum, with a dipole correction, and relaxed. The change in the work of separation is the guest's energy on the faces less that in its lowest form at the boundary (Rice and Wang's measure), so a positive one strengthens it and a negative one embrittles it. This is ideal brittle parting, with no plasticity, and it matters only as far as the guest gathers there. r²SCAN relaxed 4 of the potential's forms on the faces.", "lab_check": "Too few measurements could be compared to pass or fail our changes to cohesion in conducting compounds. r²SCAN had the right sign for 0 of 2 guests that mechanical tests find to strengthen NiAl's boundaries, or for 2 of 2 with the guest left where the cut finds it. No other compound was checked.", "doubts": ["Some of these results are doubtful; see the notes after them."], "with_the_guest_in_its_lowest_form_on_or_just_under_either_face": {"form": "added, 1.0 Å beyond the outermost plane of a face that ends in N", "r²SCAN": {"guest_to_neighbours_A": {"N": [1.97, 1.97, 1.97], "Ti": [2.57, 2.57, 2.57]}, "largest_move_of_the_host_A": 0.09, "guest_Bader_charge_e": 0.76, "change_in_work_function_eV": -1.24, "segregation_energy_eV": -7.66}, "change_in_work_of_separation_eV_per_guest": {"r²SCAN": -7.5, "PBEsol": -7.78, "RPBE": -7.17}, "at_this_coverage": {"r²SCAN": {"J_m2": -1.72, "percent_of_the_clean_work": -26.0}}, "agreement": "The methods agree on the sign. In r²SCAN, PBEsol and RPBE it lowers the work of this parting, which may not be the easiest. They span 0.61 eV, or 8% of the largest."}, "with_the_guest_left_where_that_cut_finds_it": "That cut misses the guest, which stays 1.5 Å under a face.", "notes_on_the_results": {"doubts": ["In r²SCAN, PBEsol and RPBE, on the faces, the cell without the guest is magnetic, and the guest can change its moments.", "So its faces are metastable, and the value of a guest that disturbs them is unsure by up to about 1.0 eV."]}}, "structure": {"about": "The lowest form at the boundary, relaxed in r²SCAN, in Å, from the guest outwards. The boundary is normal to z.", "cell": [[8.978, 0.0, 0.0], [4.489, 7.775, 0.0], [0.0, 0.0, 24.616]], "atoms": "Cu 0.00 0.00 0.00; N 0.00 1.82 0.59; N 1.58 -0.91 0.59; N -1.58 -0.91 0.59; N 0.00 0.00 -1.96; Ti 0.00 0.00 2.20; Ti 0.00 -2.05 -0.83; Ti 1.78 1.03 -0.83; Ti -1.78 1.03 -0.83; N 1.53 0.89 3.02; N -1.54 0.89 3.02; N 0.00 -1.77 3.02; Ti 1.50 2.63 1.79; Ti -1.50 2.63 1.79; Ti 3.03 -0.02 1.79; Ti -3.03 -0.02 1.79; Ti -1.53 -2.61 1.80; Ti 1.53 -2.62 1.79; N 3.01 1.74 0.57; N 0.00 -3.48 0.57; N -3.01 1.74 0.57; Ti 3.02 -1.75 -0.69; Ti -3.03 -1.75 -0.69; Ti 0.00 3.49 -0.69; N -1.52 -2.61 -1.96; N 1.52 -2.61 -1.96; N 3.02 -0.01 -1.96; N -3.02 -0.01 -1.96; N 1.50 2.63 -1.96; N -1.50 2.63 -1.96; Ti 1.49 -0.86 -3.18; Ti -1.49 -0.86 -3.18; Ti 0.00 1.72 -3.18; N 0.00 3.46 2.98; N 2.99 -1.73 2.98; N -3.00 -1.73 2.98; N -4.49 -0.85 0.55; N -2.98 -3.46 0.55; Ti 4.49 0.86 -0.70; Ti 2.99 3.46 -0.70; Ti 0.00 1.75 4.32; Ti 1.52 -0.88 4.32; Ti -1.52 -0.88 4.32; Ti 3.00 1.73 -3.19; Ti 0.00 -3.47 -3.19; Ti -3.00 1.73 -3.19; N 0.00 -1.73 -4.39; N -1.50 0.87 -4.39; N 1.50 0.87 -4.39; N 3.00 3.45 2.99; N 4.49 0.87 2.99; Ti 4.49 2.59 1.75; Ti -4.49 -2.59 1.75; Ti 2.99 1.73 4.27; Ti -3.00 1.73 4.28; Ti 0.00 -3.46 4.28; N 4.49 2.59 -1.95; N -4.49 -2.59 -1.95; Ti -2.98 -3.46 -3.14; Ti -4.49 -0.85 -3.14; Ti 0.00 0.00 -5.58; N -3.00 -1.73 -4.39; N 3.00 -1.73 -4.39; N 0.00 3.47 -4.39; N 1.49 0.86 5.59; N 0.00 -1.72 5.59; N -1.49 0.86 5.59; Ti -4.49 -0.87 4.28; Ti -3.00 -3.46 4.28; N 4.49 0.86 -4.41; N 2.99 3.46 -4.41; Ti 1.49 -2.58 -5.61; Ti 2.98 0.00 -5.61; Ti -1.49 -2.58 -5.61; Ti 1.49 2.59 -5.61; Ti -2.99 0.01 -5.61; Ti -1.50 2.59 -5.61; N 0.00 3.46 5.57; N 3.00 -1.73 5.57; N -3.00 -1.73 5.57; Ti 0.00 0.00 6.77; N -5.99 -3.46 0.55; Ti 5.99 3.46 -0.70; N 1.50 -0.86 -6.79; N -1.50 -0.86 -6.79; N 0.00 1.73 -6.79; N 4.49 0.86 5.57; N 2.99 3.46 5.57; Ti 3.00 0.00 6.76; Ti 1.50 2.59 6.76; Ti 1.50 -2.60 6.76; Ti -3.00 0.00 6.76; Ti -1.50 2.59 6.76; Ti -1.50 -2.60 6.76; N 5.98 3.45 2.99; Ti -6.00 -3.46 -3.14; N 0.00 -3.45 -6.79; N 2.99 1.73 -6.79; N -2.99 1.73 -6.79; Ti 4.49 2.59 -5.61; Ti -4.49 -2.59 -5.63; Ti -5.98 -3.46 4.28; N 1.50 -0.86 7.97; N 0.00 1.73 7.97; N -1.50 -0.86 7.97; N -2.99 -3.45 -6.79; N -4.49 -0.86 -6.79; N 5.99 3.46 -4.41; Ti 0.00 -1.73 -8.08; Ti 1.50 0.87 -8.08; Ti -1.50 0.87 -8.08; Ti 4.49 2.59 6.75; Ti -4.49 -2.59 6.75; N 2.99 1.73 7.97; N 0.00 -3.46 7.97; N -2.99 1.73 7.97; Ti 2.99 -1.73 -8.08; Ti -2.99 -1.73 -8.08; Ti 0.00 3.46 -8.08; N 5.99 3.46 5.57; N -4.49 -0.86 7.97; N -2.99 -3.46 7.97; Ti 4.49 0.87 -8.08; Ti 2.99 3.46 -8.08; Ti 0.00 -1.73 9.21; Ti 1.49 0.86 9.21; Ti -1.50 0.86 9.21; N 1.50 -0.86 -9.38; N -1.50 -0.86 -9.38; N 0.00 1.73 -9.38; N -5.99 -3.45 -6.79; Ti 2.99 -1.73 9.20; Ti -2.99 -1.73 9.20; Ti 0.00 3.46 9.20; N 0.00 -3.45 -9.38; N 2.99 1.73 -9.38; N -2.99 1.73 -9.38; Ti 2.99 3.45 9.20; Ti 4.49 0.87 9.20; N 0.00 0.00 10.41; N -2.99 -3.45 -9.38; N -4.49 -0.86 -9.38; N -5.99 -3.46 7.97; Ti 0.00 0.00 -10.56; Ti 5.98 3.46 -8.08; N 1.50 -2.59 10.41; N -1.50 -2.59 10.41; N 2.99 0.00 10.41; N 1.50 2.59 10.41; N -1.50 2.59 10.41; N -2.99 0.00 10.41; Ti -1.50 -2.59 -10.55; Ti 1.50 -2.59 -10.55; Ti 2.99 0.00 -10.55; Ti -2.99 0.00 -10.55; Ti -1.50 2.59 -10.55; Ti 1.50 2.59 -10.55; Ti 5.98 3.45 9.20; N -4.49 -2.59 10.41; N 4.49 2.59 10.41; N -5.99 -3.45 -9.38; Ti -1.50 -0.86 11.61; Ti 0.00 1.73 11.61; Ti 1.50 -0.86 11.61; Ti 4.49 2.59 -10.55; Ti -4.49 -2.59 -10.56; N 0.00 -1.73 -11.77; N 1.50 0.87 -11.77; N -1.50 0.87 -11.77; Ti 0.00 -3.46 11.61; Ti 2.99 1.73 11.61; Ti -2.99 1.73 11.61; N 2.99 -1.73 -11.77; N -2.99 -1.73 -11.77; N 0.00 3.46 -11.77; Ti -2.99 -3.45 11.61; Ti -4.49 -0.86 11.61; N 4.49 0.87 -11.77; N 2.99 3.46 -11.77; Ti -5.99 -3.45 11.61; N 5.98 3.46 -11.77"}, "run_times": ["relaxations with the learned potential PET-MAD, which propose the guest's sites, 4 runs (128 to 180 atoms): 90 to 230 s each on 16 vCPUs (AMD EPYC, Intel Xeon).", "r²SCAN relaxation, 11 runs (128 to 181 atoms): 110 to 1,361 s each on 8 vCPUs (AMD EPYC, Intel Xeon).", "r²SCAN single point, with a search for lower electronic states, in the DFT code, 2 runs (128 to 180 atoms): 31 to 282 s each on one H200.", "r²SCAN single point, with a search for lower electronic states, in the DFT code, 7 runs (128 to 181 atoms): 316 to 2,390 s each on 16 vCPUs (AMD EPYC, Intel Xeon).", "PBEsol stresses of the perfect crystal, for its lattice, in the DFT code (2 atoms): 5 s on 16 vCPUs (AMD EPYC).", "PBEsol single point, with a search for lower electronic states, in the DFT code (129 atoms): 200 s on 16 vCPUs (AMD EPYC).", "PBEsol single point, with a search for lower electronic states, in the DFT code, 3 runs (128 to 180 atoms): 26 to 78 s each on one H200.", "RPBE stresses of the perfect crystal, for its lattice, in the DFT code (2 atoms): 5 s on 16 vCPUs (AMD EPYC).", "RPBE single point, with a search for lower electronic states, in the DFT code (129 atoms): 220 s on 16 vCPUs (Intel Xeon).", "RPBE single point, with a search for lower electronic states, in the DFT code, 3 runs (128 to 180 atoms): 25 to 83 s each on one H200.", "r²SCAN single point, with a search for lower electronic states, in the DFT code, 6 runs (129 to 433 atoms): 32 to 280 s each on one H100.", "PBEsol single point, with a search for lower electronic states, in the DFT code, 3 runs (181 atoms): 31 to 83 s each on one H100.", "RPBE single point, with a search for lower electronic states, in the DFT code, 3 runs (181 atoms): 47 to 74 s each on one H100.", "r²SCAN relaxation, in which at least one calculation stopped for want of memory: 1,154 s on 16 vCPUs (AMD EPYC).", "r²SCAN relaxation (180 atoms): 611 s on 32 vCPUs (AMD EPYC).", "r²SCAN relaxation, 6 runs (180 to 433 atoms): 33 to 42 s each on one H100.", "r²SCAN relaxation, 2 runs (180 atoms): 1,550 to 1,656 s each on 16 vCPUs (AMD EPYC, Intel Xeon)."]}